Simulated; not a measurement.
{"formula": "Na2U3Se8", "space_group": "C2/m", "property": "refractive index and optical absorption", "method": {"name": "r²SCAN+rVV10 by independent particles, moved to HSE06's gap, without excitons, local fields, phonons or spin–orbit coupling", "program": "dft"}, "notes": ["Coordinates of k are in the reciprocal axes of the conventional cell.", "The remaining notes are on the crystal's structure and ground state.", "A partly filled 5f shell has several states in r²SCAN, and a calculation can end in one that is up to 0.1 eV per atom above the lowest, with another gap and another ranking of the magnetic orders.", "The ground state's moments on uranium are the spins alone, without the orbital moments that spin–orbit coupling brings. The real moments on uranium, and their order, may be quite different, or they may vanish.", "r²SCAN puts the filled 5f levels of uranium too high and the empty ones too low, so the real gap may be much wider than r²SCAN's.", "r²SCAN+rVV10 can choose the wrong magnetic order, or give one to a crystal that really has none."], "caution": "Some of these results are doubtful; see the notes after them.", "structure": {"cell": {"a": 14.121, "b": 8.316, "c": 7.11, "beta": 107.31}, "sites": [["Na", "4i", 0.2713, 0, 0.8564], ["U", "2a", 0, 0, 0], ["U", "4h", 0, 0.2585, 0.5], ["Se", "4i", 0.1107, 0, 0.397], ["Se", "4i", 0.3832, 0, 0.5644], ["Se", "8j", 0.1108, 0.2326, 0.8935]], "relaxed_in": "r²SCAN+rVV10", "starting_structure": "a calculated one from the Alexandria database"}, "values": {"refractive_index_at_589_nm": null, "onset_of_direct_absorption_at_1_per_μm_eV": null}, "ground_state": {"method": "r²SCAN+rVV10", "program": "dft", "energy_above_hull_meV_per_atom": 86, "magnetic_order": "ferrimagnetic", "kind_of_order_is_decided_in_this_method": false}, "notes_on_the_results": {"notes": ["The unshifted direct gap is under 0.15 eV. The dipoles grow as one over that gap, and a shift doesn't shrink them, so the absorption near the edge can be far too high. So none of the figures in these notes is given as a value.", "Optical spectrum by independent particles, in the DFT code with r²SCAN+rVV10, without excitons, local fields, phonons or spin–orbit coupling. Every transition is moved up by 1.14 eV, which makes the least direct gap 1.22 eV, as in HSE06. The band gap in HSE06 is 1.12 eV, and without phonons nothing is absorbed between the two.", "The transition across r²SCAN+rVV10's least direct gap, at the zone-boundary point k = (0.5, 0.5, −0.5), is weak: its Kane energy 2|p|²/m is 0.24 eV, as a mean over polarisations. The first one at that point whose mean Kane energy is 1 eV or more lies 2.99 eV higher. But absorption is strong just above that gap, from transitions at other k-points, so this one doesn't describe the edge, which is given no Kane energy.", "Averaged over polarisations, absorption reaches 1 per μm (10⁴ cm⁻¹) at 1.22 eV, which is 0.10 eV above the band gap of 1.12 eV, and 10 per μm at 1.22 eV. At 589 nm (2.10 eV) it is 0.92 per μm.", "Some polarisation reaches 1 per μm at 1.22 eV, and each has done so by 1.77 eV. But they don't all reach it at once until 2.43 eV, so no spread is given.", "Up to 8 eV, the mean ε₂, smoothed by 0.1 eV, has peaks of 29 at 1.3 eV and 5.8 at 5.2 eV.", "With the ions held, the mean permittivity is 10.15 in the static limit, for a long-wave index of 3.19 and a birefringence of 1.963. At 589 nm the mean refractive index is 2.29 (1.06 along b, 2.55 perpendicular to the bc plane and 2.84 along c), with a birefringence of 1.782. That photon's energy lies above the direct gap, so the index there is the real part of a complex one, and can change fast with the wavelength. The mean index rises by 0.8898 from 656 to 486 nm, for an Abbe number of 1.5, which doesn't count, since the crystal absorbs at or near those wavelengths.", "Sunlight (AM1.5G) offers 43.8 mA/cm² above the band gap of 1.12 eV, of which a film 500 nm thick on a mirror, with no reflection at its front, absorbs 34.7 by direct transitions. With only the radiative loss of a perfect absorber with that gap, the film's efficiency would be 26.2%.", "The shift exceeds the gap that it corrects, so the strength of the absorption near the edge is uncertain. In a magnet one shift for all transitions is crude, and those within an ion's own shell, which colour many such crystals, are missing. With uranium, spin–orbit coupling could lower the edge by anything from almost nothing to about 1.2 eV, and no value from this spectrum is corrected for that. If p, d or f levels of uranium form a band edge, spin–orbit coupling mixes them, which can brighten a weak or forbidden transition, though not one that parity forbids, and can shrink the spread between polarisations. r²SCAN+rVV10 misplaces the f levels of uranium, so the transitions from or to them are unreliable.", "The remaining notes are on the crystal's structure and ground state.", "The magnetic order is undecided, since the lowest states are too close to rank with confidence."], "on_the_method": {"known_error": "Our tests don't cover a spectrum that fails its checks."}}, "run_times": {"this_property": ["HSE06 single point with band energies, 2 runs (13 atoms, 3×3×3 k-mesh, bands at 6 k-points, spin-polarised): 5.6 to 98 min each on 16 vCPUs.", "PBEsol+U single point, 2 runs (13 atoms, 6 k-points, spin-polarised): 31 to 70 s each on 4 vCPUs (Intel Xeon).", "PBEsol+U search for the lowest filling of the orbitals (13 atoms, 6 k-points, spin-polarised, light settings): 7.4 min on 4 vCPUs (Intel Xeon).", "HSE06 single point with band energies, with its SCF unconverged (13 atoms, 3×3×3 k-mesh, bands at 6 k-points, spin-polarised): 1.8 min on 16 vCPUs (AMD EPYC).", "r²SCAN+rVV10 single point with independent-particle optics, 2 runs (13 atoms, 288 k-points, spin-polarised): 5.5 min (1 k-point for the optics, 54 empty bands) and 3.9 h (106 empty bands, k·p interpolation between the k-points) on 16 vCPUs (Intel Xeon).", "Together these used 92 vCPU-hours."]}}